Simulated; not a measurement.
{"series": "β-Hydride elimination from NMe2 in B(NMe2)Z2, in the gas", "what_changes": "the ligand Z, which stays", "about": "These values are gathered from the members' own records, and the series may have further members that aren't given here. A pair of members is compared in the methods that have both. The methods disagree on it if two put it in opposite orders, each by more than any stated margin, and it's otherwise too close to tell if one is within that margin. Signs are counted likewise. A percentage is null where the mean size is within the margin. Agreement between methods doesn't show that they're right.", "quantities": [{"quantity": "the reaction's enthalpy at 298 K, in kJ/mol", "methods_and_checks": ["Single points, in Gaussian bases, on PBE0-D3(BJ) structures, with shared vibrational and spin–orbit terms. CCSD(T) is in a triple-zeta basis, with MP2's correction to quadruple zeta. A member may never have been made. The check that follows covers only the members that are marked as within it. On 16 measured enthalpies of reductive elimination (of H2, CH4, SiH4 or a halogen, mostly from groups 13 and 14), ωB97M-V is off by a mean of 11 kJ/mol (3.7%), and passes the marks that were set beforehand."], "members": [{"member": "BH2(NMe2) (Z = H)", "ωB97M-V": 260.4, "PBE0-D3(BJ)": 274.0, "r²SCAN-D4": 266.4, "ωB97M(2)": 261.7, "CCSD(T)": 254.8}, {"member": "BMe2(NMe2) (Z = Me)", "ωB97M-V": 228.0, "PBE0-D3(BJ)": 238.7, "r²SCAN-D4": 229.6, "ωB97M(2)": 230.2, "CCSD(T)": 226.4}, {"member": "BCl2(NMe2) (Z = Cl)", "ωB97M-V": 230.9, "PBE0-D3(BJ)": 241.9, "r²SCAN-D4": 233.2, "ωB97M(2)": 232.1, "CCSD(T)": 226.3}], "agreement": {"margin": 4.0, "all methods": {"on_each_member's_sign": {"agree": 3, "disagree": 0}, "on_each_pair's_order": {"agree": 2, "disagree": 0, "too_close_to_tell": 1}}, "PBE0-D3(BJ) against ωB97M-V": {"on_each_member's_sign": {"agree": 3, "disagree": 0}, "on_each_pair's_order": {"agree": 2, "disagree": 0, "too_close_to_tell": 1}, "mean_difference": 11.8, "mean_absolute_difference_as_percent_of_the_mean_size": 4.9, "mean_absolute_difference_in_changes_between_members_as_percent_of_their_mean_size": 9.0}, "r²SCAN-D4 against ωB97M-V": {"on_each_member's_sign": {"agree": 3, "disagree": 0}, "on_each_pair's_order": {"agree": 2, "disagree": 0, "too_close_to_tell": 1}, "mean_difference": 3.3, "mean_absolute_difference_as_percent_of_the_mean_size": 1.4, "mean_absolute_difference_in_changes_between_members_as_percent_of_their_mean_size": 13.6}, "ωB97M(2) against ωB97M-V": {"on_each_member's_sign": {"agree": 3, "disagree": 0}, "on_each_pair's_order": {"agree": 2, "disagree": 0, "too_close_to_tell": 1}, "mean_difference": 1.57, "mean_absolute_difference_as_percent_of_the_mean_size": 0.7, "mean_absolute_difference_in_changes_between_members_as_percent_of_their_mean_size": 3.1}, "CCSD(T) against ωB97M-V": {"on_each_member's_sign": {"agree": 3, "disagree": 0}, "on_each_pair's_order": {"agree": 2, "disagree": 0, "too_close_to_tell": 1}, "mean_difference": -3.93, "mean_absolute_difference_as_percent_of_the_mean_size": 1.6, "mean_absolute_difference_in_changes_between_members_as_percent_of_their_mean_size": 12.3}}}, {"quantity": "the saddle point's enthalpy over the separate reactants at 298 K, in kJ/mol", "methods_and_checks": ["Single points, in Gaussian bases, on PBE0-D3(BJ) structures, with shared vibrational and spin–orbit terms. CCSD(T) is in a triple-zeta basis, with MP2's correction to quadruple zeta. A member may never have been made. The check that follows covers only the members that are marked as within it. A check on 9 measured activation energies (of β-hydride elimination from alkyls of B, Al and Ga, and of the decay of SiH4, Si2H6 and GeH4) missed its marks, as only 5 gave a saddle in PBE0. With ωB97M-V added for such saddles, 9 of the same cases give one, and ωB97M-V is off by a mean of 10 kJ/mol (6.3%), and most on Si2H6, whose saddle lies under its products. Its changes between like molecules are 83% off, and too few are clear for a verdict."], "members": [{"member": "BH2(NMe2) (Z = H)", "note": "PBE0-D3(BJ) gave no saddle here that could be followed down to both sides, so for this barrier the structures and vibrations of the saddle and the reactants are ωB97M-V's. In enthalpy the saddle lies below the separate products, so parting those takes more than this barrier.", "ωB97M-V": 231.4, "PBE0-D3(BJ)": 230.5, "r²SCAN-D4": 222.5, "ωB97M(2)": 235.3, "CCSD(T)": 234.7}, {"member": "BMe2(NMe2) (Z = Me)", "ωB97M-V": 246.6, "PBE0-D3(BJ)": 247.2, "r²SCAN-D4": 238.4, "ωB97M(2)": 248.7, "CCSD(T)": 246.7}, {"member": "BCl2(NMe2) (Z = Cl)", "ωB97M-V": 270.0, "PBE0-D3(BJ)": 267.2, "r²SCAN-D4": 262.6, "ωB97M(2)": 275.0, "CCSD(T)": 274.7}], "agreement": {"margin": 4.0, "all methods": {"on_each_member's_sign": {"agree": 3, "disagree": 0}, "on_each_pair's_order": {"agree": 3, "disagree": 0}}, "PBE0-D3(BJ) against ωB97M-V": {"on_each_member's_sign": {"agree": 3, "disagree": 0}, "on_each_pair's_order": {"agree": 3, "disagree": 0}, "mean_difference": -1.03, "mean_absolute_difference_as_percent_of_the_mean_size": 0.6, "mean_absolute_difference_in_changes_between_members_as_percent_of_their_mean_size": 8.8}, "r²SCAN-D4 against ωB97M-V": {"on_each_member's_sign": {"agree": 3, "disagree": 0}, "on_each_pair's_order": {"agree": 3, "disagree": 0}, "mean_difference": -8.17, "mean_absolute_difference_as_percent_of_the_mean_size": 3.3, "mean_absolute_difference_in_changes_between_members_as_percent_of_their_mean_size": 3.9}, "ωB97M(2) against ωB97M-V": {"on_each_member's_sign": {"agree": 3, "disagree": 0}, "on_each_pair's_order": {"agree": 3, "disagree": 0}, "mean_difference": 3.67, "mean_absolute_difference_as_percent_of_the_mean_size": 1.5, "mean_absolute_difference_in_changes_between_members_as_percent_of_their_mean_size": 7.5}, "CCSD(T) against ωB97M-V": {"on_each_member's_sign": {"agree": 3, "disagree": 0}, "on_each_pair's_order": {"agree": 3, "disagree": 0}, "mean_difference": 2.7, "mean_absolute_difference_as_percent_of_the_mean_size": 1.1, "mean_absolute_difference_in_changes_between_members_as_percent_of_their_mean_size": 11.9}}}]}